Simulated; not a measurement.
{"material": "amorphous Ge₁₉Sb₁₈Te₅₁Se₁₂", "family": "selector and phase-change alloys", "design": {"base": "Te", "second": "Sb", "second_percent": 18, "third": "Se", "third_percent": 12, "fourth": "Ge", "fourth_percent": 19}, "nominal_atomic_percent": {"Ge": 19.0, "Sb": 18.0, "Se": 12.0, "Te": 51.0}, "method": "One cell of this glass, which learned potentials quenched from the melt and DFT then relaxed. One cell's values scatter about the glass's. The melts were cooled under a load, which was chosen to bring six trial glasses near their measured densities. So fast a quench leaves more disorder than a real glass has, and the composition may really crystallise or unmix. VASP then calculated the cells in r²SCAN+rVV10 at one k-point, without spin. A cell counts as relaxed if no force is over 0.15 eV/Å. A learned potential proposes how the ions follow a strain or a field, and directions in which it slides are pinned. That can leave one cell's modulus a fifth too high. The moduli are Voigt's averages, an upper bound. Neighbours are counted within 0.4 Å of the sum of their covalent radii but not across four-membered rings, and their means are over the atoms. The mean bond length averages each kind of bond's median. The formation energy is from the elements' crystals and molecules, whose runs had their own cutoff and k-meshes, with no correction. The electrons' responses are plain r²SCAN's. The spectrum is of independent electrons on a finer mesh, with the empty bands raised by HSE06's shift. Tauc's line is fitted where α is 100,000 to 400,000 per cm. The index is at 1550 nm, from that spectrum alone. The index leaves out the defects' absorption, below the Tauc gap or under 0.25 eV in r²SCAN. A nearly gapless cell's index can be a fifth from the others'.", "check_against_measurements": {"summary": "Against measurements on chalcogenide films and glasses, this method's mean error, and its root-mean-square error in a change, were: density 3% low and 4% (32 cases, and 1 with no value); Young's modulus 14% low and 20% (32 cases); index 7% high and 11% (18 cases); dielectric constant κ 4% high and 24% (8 cases, and 2 with no value); Tauc gap 22% low and 29% (27 cases). Over amorphous materials of all sorts, they were 1% high and 2% for 50 bond lengths, and 1% high and 13% for 53 coordination numbers. Between like materials the Tauc gap did no better than predicting no change. There were too few cases to judge dielectric constant κ. No formation energy or thermal conductivity was compared.", "properties": {"density": {"bar": "met", "least_change_taken_as_resolved": "10%"}, "Young's modulus": {"bar": "missed, with an error in a change of 20%, against a bar of 13% and 44% for predicting no change", "least_change_taken_as_resolved": "22%"}, "refractive index": {"bar": "missed, with an error in a change of 11%, against a bar of 3.5% and 22% for predicting no change", "least_change_taken_as_resolved": "13%"}, "mean bond length": {"bar": "missed, with an error in a change of 2.7% among films, against a bar of 2% and 22% for predicting no change", "least_change_taken_as_resolved": "4%"}, "mean coordination number": {"bar": "missed, with an error in a change of 13% (15% among films), against a bar of 10% and 69% for predicting no change", "least_change_taken_as_resolved": "17%"}}, "failed": {"Tauc gap, between like materials": "an error in a change of 29%, against a bar of 9% and 24% for predicting no change"}}, "atoms_in_the_cell": {"Ge": 19, "Sb": 18, "Se": 12, "Te": 51}, "density_g_per_cm3": 5.476, "youngs_modulus_gpa": 22.122, "mean_coordination": 2.66, "mean_bond_length_angstrom": 2.723, "formation_energy_ev_per_atom": -0.014, "static_dielectric_constant": 28.087, "refractive_index": 4.408, "tauc_gap_ev": 0.713, "bulk_modulus_gpa": 16.78, "shear_modulus_gpa": 8.64, "electronic_dielectric_constant": 15.025, "hse06_gap_between_levels_at_gamma_ev": 0.639, "failures": [], "structure_from_the_learned_potential": {"cubic_cell_side_angstrom": 14.946, "positions_angstrom": {"Ge": [[14.639, 4.173, 8.15], [10.4, 2.186, 0.717], [4.128, 7.694, 12.452], [12.159, 13.511, 5.797], [11.167, 6.322, 8.907], [0.427, 12.566, 6.922], [7.238, 10.157, 12.723], [0.575, 13.278, 3.374], [8.189, 4.35, 9.1], [2.493, 3.777, 2.303], [6.954, 0.502, 6.709], [10.802, 12.983, 1.357], [6.446, 4.037, 12.439], [11.915, 1.567, 9.295], [5.293, 14.818, 10.117], [4.141, 4.693, 13.373], [13.762, 10.46, 6.764], [12.623, 0.848, 12.973], [9.494, 4.355, 6.031]], "Sb": [[5.18, 7.915, 8.069], [12.596, 8.454, 2.221], [2.388, 3.022, 6.149], [1.496, 8.339, 0.073], [9.596, 5.756, 2.484], [0.776, 7.953, 9.351], [13.553, 4.99, 0.651], [1.65, 9.504, 4.218], [7.776, 10.762, 1.299], [5.067, 1.708, 0.564], [8.442, 13.499, 4.099], [5.759, 11.993, 7.342], [7.478, 9.131, 4.676], [11.418, 10.532, 10.038], [0.017, 13.622, 11.074], [11.833, 12.299, 13.888], [12.992, 8.438, 13.104], [5.297, 5.401, 4.018]], "Se": [[14.763, 8.271, 6.964], [13.005, 2.627, 7.271], [8.009, 13.375, 7.413], [2.848, 5.977, 3.159], [3.13, 5.728, 11.459], [4.532, 2.714, 3.025], [6.029, 4.33, 10.102], [10.149, 4.517, 10.359], [6.622, 0.489, 4.392], [14.517, 6.756, 2.512], [8.335, 3.96, 4.029], [14.798, 6.638, 13.24]], "Te": [[1.883, 0.409, 2.155], [14.289, 1.45, 11.013], [2.778, 10.379, 1.822], [2.415, 9.632, 12.584], [6.137, 11.547, 4.006], [0.772, 5.363, 6.083], [8.243, 6.273, 7.32], [11.732, 3.71, 2.549], [3.205, 9.787, 8.657], [2.314, 13.873, 12.813], [4.402, 14.065, 1.073], [14.186, 10.19, 0.18], [2.434, 12.077, 5.224], [5.464, 10.771, 14.473], [13.668, 5.633, 10.068], [13.862, 10.514, 4.112], [8.948, 2.225, 7.565], [10.368, 8.084, 10.885], [10.465, 11.064, 3.084], [4.854, 8.147, 5.213], [1.842, 13.313, 8.995], [0.244, 2.779, 3.024], [4.9, 4.259, 6.571], [10.847, 7.405, 4.584], [7.626, 1.758, 12.987], [8.362, 13.976, 1.233], [5.233, 12.178, 10.341], [7.367, 9.769, 7.996], [11.363, 6.755, 14.943], [7.745, 0.689, 10.404], [7.292, 7.948, 2.086], [14.275, 10.08, 10.599], [7.908, 12.152, 11.212], [11.198, 10.18, 7.266], [4.53, 0.421, 7.686], [1.776, 2.806, 8.919], [9.479, 9.865, 14.029], [8.015, 5.81, 13.499], [8.096, 3.821, 0.549], [12.416, 14.864, 2.258], [11.975, 13.958, 8.454], [4.411, 6.808, 14.896], [12.003, 5.102, 5.866], [10.531, 14.344, 12.385], [2.465, 3.035, 14.594], [6.493, 8.028, 11.324], [14.645, 14.71, 5.564], [10.779, 0.565, 4.62], [11.769, 3.21, 13.551], [3.673, 1.055, 11.808], [13.977, 14.178, 14.566]]}}, "structure_relaxed_by_dft": {"cubic_cell_side_angstrom": 14.954, "positions_angstrom": {"Ge": [[14.578, 4.178, 8.179], [10.527, 2.205, 0.82], [4.28, 7.793, 12.404], [11.988, 13.431, 5.824], [11.039, 6.466, 8.874], [0.27, 12.458, 7.019], [7.605, 10.275, 12.517], [0.473, 13.144, 3.403], [8.118, 4.359, 9.133], [2.407, 3.797, 2.294], [6.908, 0.56, 6.59], [10.823, 12.976, 1.363], [6.425, 4.062, 12.458], [12.023, 1.54, 9.386], [5.359, 0.008, 10.112], [4.077, 4.697, 13.346], [13.752, 10.485, 7.832], [12.694, 0.749, 13.041], [9.368, 4.351, 6.015]], "Sb": [[5.211, 7.866, 8.032], [12.664, 8.631, 2.165], [2.368, 3.093, 6.184], [1.623, 8.231, 0.167], [9.668, 5.804, 2.459], [0.947, 7.773, 9.014], [13.762, 5.01, 0.729], [1.391, 9.367, 4.096], [7.69, 10.91, 1.194], [5.049, 1.702, 0.524], [8.335, 13.507, 4.028], [5.598, 12.121, 7.55], [7.243, 9.322, 4.611], [11.099, 10.635, 10.444], [0.236, 13.451, 11.163], [11.851, 12.21, 13.91], [13.297, 7.812, 12.903], [5.268, 5.477, 3.883]], "Se": [[14.641, 8.485, 6.838], [13.037, 2.56, 7.313], [7.913, 13.438, 7.315], [2.772, 5.999, 3.12], [3.226, 5.819, 11.399], [4.44, 2.716, 2.958], [5.957, 4.335, 10.1], [10.117, 4.545, 10.31], [6.648, 0.642, 4.275], [14.538, 6.906, 2.611], [8.275, 4.066, 3.946], [0.232, 6.17, 13.454]], "Te": [[1.943, 0.332, 2.358], [14.377, 1.254, 11.051], [2.658, 10.42, 1.804], [2.362, 9.551, 12.664], [5.92, 11.701, 3.846], [0.694, 5.405, 6.122], [8.143, 6.273, 7.349], [11.765, 3.831, 2.631], [3.242, 9.668, 8.837], [2.52, 13.91, 12.892], [4.397, 14.062, 1.08], [14.127, 9.915, 14.8], [2.24, 11.845, 5.294], [5.737, 11.254, 13.964], [13.551, 5.722, 9.986], [13.744, 10.504, 4.051], [8.882, 2.224, 7.607], [10.271, 8.028, 11.101], [10.303, 11.103, 3.106], [4.715, 8.145, 5.216], [1.863, 13.289, 8.903], [0.237, 2.646, 3.131], [4.9, 4.332, 6.46], [10.746, 7.404, 4.641], [7.868, 1.932, 12.953], [8.407, 14.043, 1.172], [5.146, 12.409, 10.402], [7.244, 9.86, 8.034], [11.524, 6.533, 14.767], [7.831, 0.747, 10.351], [7.235, 8.084, 2.078], [14.578, 9.968, 10.312], [8.566, 11.934, 10.725], [11.141, 10.301, 7.63], [4.534, 0.558, 7.66], [1.801, 2.944, 8.962], [9.575, 9.831, 14.175], [7.842, 5.962, 13.572], [8.093, 3.735, 0.521], [12.479, 14.864, 2.252], [11.857, 13.969, 8.479], [4.448, 6.807, 14.867], [11.888, 5.171, 5.952], [10.525, 14.343, 12.508], [2.377, 3.05, 14.612], [6.812, 7.96, 11.377], [14.5, 14.566, 5.599], [10.754, 0.547, 4.525], [12.02, 3.152, 13.673], [3.724, 1.149, 11.829], [14.071, 14.084, 14.602]]}}, "run_times": ["melt and quench on a learned NEP in LAMMPS, and an anneal on PET-MAD-S 1.6, 6 runs (100 atoms): 1,103 to 1,440 s each on 4 vCPUs (AMD EPYC).", "r²SCAN+rVV10 relaxation in VASP, 6 runs (100 atoms): 530 to 1,922 s each on 16 vCPUs (AMD EPYC, Intel Xeon).", "r²SCAN response to a field in VASP, 4 runs (100 atoms): 2,557 to 9,068 s each on 16 vCPUs (AMD EPYC, Intel Xeon).", "r²SCAN+rVV10 force constants in VASP, 3 runs (100 atoms): 520 to 879 s each on 16 vCPUs (AMD EPYC, Intel Xeon).", "r²SCAN+rVV10 elastic constants in VASP, 6 runs (100 atoms): 870 to 1,711 s each on 16 vCPUs (AMD EPYC, Intel Xeon).", "HSE06 levels in VASP, 4 runs (100 atoms): 185 to 450 s each on 16 vCPUs (AMD EPYC, Intel Xeon).", "r²SCAN optical spectrum in VASP, 4 runs (100 atoms): 721 to 1,063 s each on 16 vCPUs (AMD EPYC)."]}